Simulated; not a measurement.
{"formula": "CsNiNpSe3", "space_group": "P2_1/m", "property": "Mössbauer parameters", "of": {"nucleus": "237Np"}, "method": {"name": "r²SCAN+rVV10", "program": "dft", "known_error": "In our tests its isomer shifts missed 6 measured ones by 6 mm/s on average, of a range of 92."}, "notes": ["The parameters are for atoms at rest. They are calculated with harder PAW data than usual. Velocities are for the γ ray of 59.54 keV. The coupling is eQVzz, for the ground level's tabulated quadrupole moment Q of +3886 mb (Stone, IAEA, INDC(NDS)-0833, 2021).", "The isomer shift is against NpAl₂, from the density at the nucleus by a straight line that is fitted to the measured shifts of 6 sites. So few sites, of which only one is in a metal, make the known error itself unsure. The one of Np(VI) was missed by 16 mm/s when it was left out of the fit. We haven't compared this nucleus's calculated couplings with measured ones.", "Spin–orbit coupling is left out, which can move the gradients at and beside Np. In our tests it moved some heavy elements' by next to nothing, and Bi's in Bi₂Se₃ by over half.", "The gradients are those of the magnetic state, whose order, uneven filling of the orbitals or slight distortion can give a site a gradient or an asymmetry that the structure's symmetry forbids.", "The remaining notes are on the crystal's structure and ground state.", "A partly filled 5f shell has several states in r²SCAN, and a calculation can end in one that is up to 0.1 eV per atom above the lowest, with another gap and another ranking of the magnetic orders.", "The ground state's moments on neptunium are the spins alone, without the orbital moments that spin–orbit coupling brings. The real moments on neptunium, and their order, may be quite different, or they may vanish.", "r²SCAN puts the filled 5f levels of neptunium too high and the empty ones too low, which can close a gap.", "Without a U, r²SCAN+rVV10 can turn an insulating sulfide or selenide with moments into a metal, as r²SCAN did GaV₄S₈ in our tests, though most such metals had no gap in HSE06 either.", "r²SCAN+rVV10 can give a metal moments that are too large, or that the real one lacks, and can choose the wrong order."], "caution": "The crystal's structure or ground state is in some doubt; see the notes after the results.", "values": {"sites": {"Np": {"isomer_shift_mm_per_s": 11, "quadrupole_coupling_mm_per_s": null}}}, "structure": {"cell": {"a": 9.76, "b": 4.111, "c": 9.807, "beta": 111.36}, "sites": [["Cs", "2e", 0.2057, 0.25, 0.2426], ["Ni", "2e", 0.0782, 0.25, 0.5904], ["Np", "2e", 0.6758, 0.25, 0.1552], ["Se", "2e", 0.1232, 0.25, 0.8497], ["Se", "2e", 0.5307, 0.25, 0.8392], ["Se", "2e", 0.8195, 0.25, 0.4639]], "relaxed_in": "r²SCAN+rVV10", "starting_structure": "a calculated one from the Alexandria database"}, "ground_state": {"method": "r²SCAN+rVV10", "program": "dft", "energy_above_hull_meV_per_atom": 17, "magnetic_order": "antiferromagnetic", "kind_of_order_is_decided_in_this_method": false}, "notes_on_the_results": {"notes": ["At Np the calculation gives a quadrupole coupling eQVzz of +13.80 mm/s, from Vzz = +7.05 at 42° to its shortest bond (to Se) and η = 0.34 (a coarser mesh of k-points changes it by 0.70 mm/s), with Vzz in 10²¹ V/m².", "No quadrupole coupling is given as a value, since the f shell may be partly filled, and this calculation can't be relied on for which of its orbitals are filled.", "No hyperfine field is given, since at Np it usually comes mostly from the 5f electrons' orbital moment, which needs spin–orbit coupling.", "The remaining notes are on the crystal's structure and ground state.", "The magnetic order is undecided, since the lowest states are too close to rank with confidence."]}, "run_times": {"this_property": ["r²SCAN+rVV10 single point with electric field gradients, with its SCF unconverged, 2 runs (24 atoms, spin-polarised, 800 eV cutoff): 34 min (140 k-points) and 54 min (260 k-points) on 32 vCPUs (Intel Xeon).", "r²SCAN+rVV10 single point with electric field gradients, 2 runs (24 atoms, spin-polarised, 800 eV cutoff): 43 min (260 k-points) and 54 min (140 k-points) on 32 vCPUs (Intel Xeon).", "Together these used 99 vCPU-hours."]}}